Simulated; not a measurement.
{"formula": "BaCaCuTe3", "space_group": "Cmcm", "property": "orbital make-up of the electronic states", "method": {"name": "r²SCAN+rVV10, with Löwdin's projections of the states", "program": "our DFT code", "known_error": "In our tests on 61 crystals, our DFT code and VASP agreed within 0.05 eV on a centre and 1 point on a share nine times in ten, but another choice of orbitals often changes a share by 10 to 60% of itself, and typically moves a centre by 0.1 eV, or by 0.3 for an early metal's d and 0.7 for a metal's p."}, "notes": ["Our DFT code projects the states on free atoms' orbitals, made orthogonal by Löwdin's method, and our own script averages over energy, so counts and shares are approximate.", "A shell's centre is the mean energy of the middle 80% of its filled states, over all its element's atoms, and its marks are the means around their 10% and 90% points. Its count includes its share of the bonds, so a formally empty shell has one too.", "Energies are from the Fermi level, and states are counted down to −12 eV, or −17 for Ba 5p, Te 5s and Te 5p. A shell may have gaps between its marks, so its centre is a mean and needn't be a level. Weight in a distant band can pull a mark far out, and the centre too.", "Densities of states are of both spins, and are converged to about 5%, except beside narrow peaks and in dips. Those at the Fermi level are averaged over about 0.1 eV, so beside a steep edge they take in its tail.", "The rest of the states lies in shells that aren't named, such as most elements' outer s, or in no orbital, as between the atoms. Most metals' empty p shells aren't projected on, so their neighbours' counts and shares take in part of that weight.", "The empty d shells of Ba and Ca are projected on for the shares, and not for the counts.", "The d shells of Ba and Ca are wide enough to take in part of the neighbours' states, so their weight at the Fermi level can be too high.", "These states are calculated without spin–orbit coupling, which would split Ba 5p and Te 5p."], "values": {"filled_shells": {"Ba 5p": {"electrons_per_atom": 6.0, "centre_eV": -13.04, "lower_mark_eV": -13.2, "upper_mark_eV": -12.4}, "Cu 3d": {"electrons_per_atom": 9.8, "centre_eV": -2.26, "lower_mark_eV": -3.1, "upper_mark_eV": -0.9}, "Te 5s": {"electrons_per_atom": 1.9, "centre_eV": -10.34, "lower_mark_eV": -11.1, "upper_mark_eV": -9.0}, "Te 5p": {"electrons_per_atom": 5.1, "centre_eV": -1.86, "lower_mark_eV": -3.6, "upper_mark_eV": -0.4}}, "states_at_the_fermi_level_per_eV_per_atom": 0.53, "mean_states_per_eV_per_atom_in_ranges_from_the_fermi_level": {"−1.5 to 0 eV": 1.07, "−0.3 to 0 eV": 0.7, "0 to 0.3 eV": 0.42, "0 to 1.5 eV": 0.11}, "shares_at_the_fermi_level_percent": {"Te 5p": 72, "Cu 3d": 17, "Ba 5d": 4, "Ca 3d": 4, "Te 5s": 1, "the rest": 3}, "states_at_the_fermi_level_per_eV_per_atom_of_its_element": {"Ba 5d": 0.12, "Ca 3d": 0.12, "Cu 3d": 0.54, "Te 5s": 0.006, "Te 5p": 0.77}}, "structure": {"cell": {"a": 4.481, "b": 14.134, "c": 11.829}, "sites": [["Ba", "4c", 0, 0.2533, 0.25], ["Ca", "4a", 0, 0, 0], ["Cu", "4c", 0, 0.5406, 0.25], ["Te", "4c", 0, 0.9447, 0.25], ["Te", "8f", 0, 0.3536, 0.5658]], "relaxed_in": "r²SCAN+rVV10", "starting_structure": "a calculated one from the Alexandria database"}, "ground_state": {"method": "r²SCAN+rVV10", "program": "our DFT code", "energy_above_hull_meV_per_atom": 70, "magnetic_order": "none"}, "notes_on_the_results": {"notes": ["Within 1.5 eV of the Fermi level the density of states, per eV and atom and averaged over about 0.1 eV, is highest (1.67) at −1.40 eV. It stays above half of that from −1.73 to −0.83 eV, which reaches beyond those 1.5 eV. Within 1.5 eV of the Fermi level it is lowest (0.000) at +1.25 eV."]}, "run_times": {"this_property": ["Our DFT code, r²SCAN+rVV10 single point with density of states, 2 runs (12 atoms, 192 k-points, 1,350-point k-mesh for the density of states): 1.9 to 2.0 min each on 16 vCPUs (Intel Xeon).", "Of these, the runs added for the analysis of the shells (methods run: r²SCAN+rVV10) used 32 vCPU-minutes.", "Of these, the runs added for the analysis of the Fermi level (methods run: r²SCAN+rVV10) used 31 vCPU-minutes.", "A calculation may also rest on runs that weren't added for it."]}}